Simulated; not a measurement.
{"formula": "Sr4BiSbO", "space_group": "I4mm", "property": "electronic permittivity and Born charges", "method": {"name": "HSE06 perturbation theory, with the ions held, on the structure from r²SCAN+rVV10", "program": "dft", "known_error": "In our tests of HSE06 on 19 crystals without moments, the electronic permittivity was typically 2% from the measured one, and at worst 35% too low."}, "notes": ["Those differ slightly, which adds to the error of any difference between the runs, and can by itself fail a check.", "The indices and the reflectance, at normal incidence, hold well below the gap and above the vibrations, and the polarisability is by Clausius and Mossotti's relation. A single permittivity is a mean over directions, and the single index and the reflectance follow from the mean electronic permittivity. The principal indices are listed lowest first, and the birefringence is their spread.", "Tensors have x along a and y in the plane of a and b, and a Born tensor is that of the atom at its site's listed position, with a row for each direction of the field. An element's sites are numbered in the structure's order.", "The structure's stability wasn't tested in HSE06.", "The values leave out spin–orbit coupling.", "The remaining notes are on the crystal's structure and ground state.", "Without spin–orbit coupling, the gap in r²SCAN+rVV10 of a compound of Pb, Bi or Po can be far wider than the real one, as it is in PbTe and Bi₂Te₃.", "With spin–orbit coupling a gap in r²SCAN+rVV10 is usually too narrow, so it needn't be nearer the real one than the gap without."], "caution": "Some of these results are doubtful; see the notes after them.", "values": {"electronic_permittivity": 7.51, "refractive_index": 2.74, "principal_refractive_indices": [2.684, 2.769, 2.769], "birefringence": 0.085, "reflectance_below_the_gap": 0.217, "electronic_polarisability_Å3_per_formula_unit": 35.3, "electronic_permittivity_tensor": [[7.67, 0, 0], [0, 7.67, 0], [0, 0, 7.2]], "born_charges_e": [{"site": "Sr1", "mean": 2.4, "tensor": [[2.43, 0, 0], [0, 2.43, 0], [0, 0, 2.35]]}, {"site": "Sr2", "mean": 2.3, "tensor": [[2.44, 0, 0], [0, 2.44, 0], [0, 0, 2.02]]}, {"site": "Sr3", "mean": 2.29, "tensor": [[2.61, 0, 0], [0, 2.0, 0], [0, 0, 2.24]]}, {"site": "Bi", "mean": -2.95, "tensor": [[-3.03, 0, 0], [0, -3.03, 0], [0, 0, -2.77]]}, {"site": "Sb", "mean": -3.16, "tensor": [[-3.1, 0, 0], [0, -3.1, 0], [0, 0, -3.28]]}, {"site": "O", "mean": -3.17, "tensor": [[-3.35, 0, 0], [0, -3.35, 0], [0, 0, -2.81]]}]}, "structure": {"cell": {"a": 4.967, "c": 17.503}, "sites": [["Sr", "2a", 0, 0, 0], ["Sr", "2a", 0, 0, 0.3391], ["Sr", "4b", 0, 0.5, 0.1612], ["Bi", "2a", 0, 0, 0.8021], ["Sb", "2a", 0, 0, 0.5263], ["O", "2a", 0, 0, 0.1493]], "relaxed_in": "r²SCAN+rVV10", "starting_structure": "a calculated one, made by putting other elements into a structure from the Materials Project or the Crystallography Open Database and relaxing it with the learned potential PET-OMat"}, "ground_state": {"method": "r²SCAN+rVV10", "program": "dft", "energy_above_hull_meV_per_atom": 0, "magnetic_order": "none"}, "notes_on_the_results": {"notes": ["The field's first k-mesh was too coarse, so HSE06's response is from a finer one.", "Where the gap without exact exchange is narrow or closed, as it is here, HSE06's electronic permittivity can be far off."]}, "run_times": {"this_property": ["HSE06 single point (7 atoms, 36 k-points): 13 s on 16 vCPUs (AMD EPYC).", "HSE06 DFPT permittivity and Born charges with their ground state (7 atoms, 36 k-points): 7.6 min on 16 vCPUs (AMD EPYC).", "r²SCAN DFPT permittivity and Born charges with their ground state (7 atoms, 36 k-points): 77 s on 4 vCPUs (AMD EPYC).", "r²SCAN DFPT permittivity and Born charges with their ground state (7 atoms, 100 k-points, 600-point k-mesh for the density and further k-points of its own for the field's response): 56 s on 16 vCPUs (AMD EPYC).", "HSE06 DFPT permittivity and Born charges with their ground state (7 atoms, 147 k-points, further k-points of its own for the field's response): 3.7 min on 32 vCPUs (AMD EPYC).", "Together these used 4.4 vCPU-hours."]}}